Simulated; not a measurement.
{"formula": "Sc2SbTe", "space_group": "R3m", "property": "relaxed structure and formation energy", "method": {"name": "r²SCAN+rVV10", "program": "dft", "known_error": "On compounds with a large volume per atom in our tests, it missed measured formation enthalpies by 0.06 eV per atom and volumes by 1.7% on average. Its competing phases and elements may have used any of our builds. Put on one zero, their energies agreed within 0.13 meV per atom in nine of ten, but about one magnetic run in fifty ended in another state."}, "notes": ["A learned potential took the relaxation's first steps, and DFT finished it. No distortion of lower symmetry was looked for, except any that an order of spins or orbitals brings, so the crystal may be unstable against one.", "The values with spin–orbit coupling rest on a further run, with no atom moved. All the others leave it out.", "The hull is built from a list of measured and predicted phases of these elements, in the same method. Most of those were relaxed by a learned potential and then loosely by DFT, which in a few left the potential's cell as it was.", "In our tests the cohesive energies of 22 transition metals missed by 0.4 eV per atom on average, and a compound carries its elements' errors in proportion.", "The states at the Fermi level are averaged over about 0.1 eV.", "A label such as Sc1 counts that element's sites, in the structure's order.", "The formation energy is relative to hcp Sc (ferromagnetic in r²SCAN+rVV10, unlike the real metal; the moments lower that metal by about 40 meV per Sc atom), rhombohedral Sb and trigonal Te."], "structure": {"cell": {"a": 4.067, "c": 21.313}, "sites": [["Sc", "3a", 0, 0, 0], ["Sc", "3a", 0, 0, 0.1775], ["Sb", "3a", 0, 0, 0.5866], ["Te", "3a", 0, 0, 0.7569]], "relaxed_in": "r²SCAN+rVV10", "before_relaxation": {"source": "a calculated one from the Alexandria database", "space_group": "R3m", "cell": {"a": 4.089, "c": 21.425}, "sites": [["Sc", "3a", 0, 0, 0], ["Sc", "3a", 0, 0, 0.177], ["Sb", "3a", 0, 0, 0.5864], ["Te", "3a", 0, 0, 0.7565]]}}, "values": {"formation_energy_eV_per_atom": -1.194, "energy_above_hull_meV_per_atom": 92, "cohesive_energy_eV_per_atom": 4.63, "band_gap_eV": 0.0, "states_at_fermi_level_per_eV_per_atom": 0.76, "unenhanced_sommerfeld_coefficient_mJ_per_K2_per_mol_of_atoms": 1.79, "density_g_per_cm3": 5.53, "volume_Å3_per_atom": 25.45, "magnetic_order": "none", "formation_energy_with_spin_orbit_eV_per_atom": -1.19, "band_gap_with_spin_orbit_eV": 0.0, "states_at_fermi_level_with_spin_orbit_per_eV_per_atom": 0.76, "dimensions_of_bonding": 3, "is_polar": true, "nearest_neighbours_Å": {"Sc–Sb": 2.85, "Sc–Te": 2.99}, "neighbours": {"Sc1": "3 Sb at 2.90 Å and 3 Te at 3.04 Å", "Sc2": "3 Sb at 2.85 Å and 3 Te at 2.99 Å", "Sb": "6 Sc (3 at 2.85 and 3 at 2.90 Å) [octahedron]", "Te": "6 Sc (3 at 2.99 and 3 at 3.04 Å) [TeSc₆ trigonal prism]"}, "shortest_distances_of_other_pairs_Å": {"Sc–Sc": 3.78}, "lowest_mixture_of_other_formulas": [{"formula": "Sc3Sb2Te", "space_group": "P6_3/mmc", "share_of_atoms": 0.75, "formation_energy_eV_per_atom": -1.24, "structure_is_by_analogy": true}, {"formula": "ScTe", "space_group": "P6_3/mmc", "share_of_atoms": 0.25, "formation_energy_eV_per_atom": -1.363, "structure_is_from": "the Materials Project"}], "energy_above_that_mixture_meV_per_atom": 77}, "notes_on_the_results": {"notes": ["Through its 3 Te, each Sc shares a face with 1 Sc, and corners with 12 Sc (Sc–Te–Sc 84 to 134°). That count leaves out Sb.", "The crystal lies 92 meV per atom above another structure of this formula, one built by analogy with a form of Sc₂CTe, in space group P6_3/mmc. That structure has a formation energy of −1.286 eV per atom and 25.3 Å³ per atom, and is listed with 8 atoms in its primitive cell. On its own mesh of k-points, that structure's gap is zero in r²SCAN+rVV10.", "Weak moments appear on a coarse mesh of k-points, but not on the finest."]}, "run_times": {"relaxation_and_ground_state": ["The learned potential PET-MAD, first guess at the structure, which DFT may not use (4 atoms): 13 s on 4 vCPUs (AMD EPYC).", "r²SCAN+rVV10 single point, 5 runs: from 6 s (4 atoms, 392 k-points, light settings) to 19 s (8 atoms, 196 k-points, spin-polarised, light settings) on 4 vCPUs (AMD EPYC), summing to 53 s.", "r²SCAN+rVV10 single point, 2 runs (8 atoms, 196 k-points, spin-polarised, light settings): 18 to 19 s each on 16 vCPUs (AMD EPYC).", "r²SCAN+rVV10 relaxation, 5 runs (4 atoms, 5 steps): from 12 s (392 k-points, spin-polarised) to 39 s (2,048 k-points, spin-polarised) on 16 vCPUs (AMD EPYC), summing to 2.0 min.", "r²SCAN+rVV10 single point with band energies (4 atoms, 500 k-points, bands at 213 k-points): 12 s on 4 vCPUs (AMD EPYC).", "r²SCAN+rVV10 single point with density of states (4 atoms, 1,372 k-points): 15 s on 4 vCPUs (AMD EPYC).", "r²SCAN+rVV10+SOC single point with density of states (4 atoms, 1,372 k-points): 22 s on 16 vCPUs (AMD EPYC).", "Together these used 53 vCPU-minutes."]}}